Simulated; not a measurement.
{"formula": "PbTaF7", "space_group": "P2_1/m", "property": "relaxed structure and formation energy", "method": {"name": "r²SCAN", "program": "dft", "known_error": "On oxides and halides in our tests, it missed measured formation enthalpies by 0.07 eV per atom and volumes by 1% on average. Its competing phases and elements may have used one too. Put on one zero, their energies agreed within 0.13 meV per atom in nine of ten, but about one magnetic run in fifty ended in another state."}, "notes": ["A learned potential took the relaxation's first steps, and DFT finished it. No distortion of lower symmetry was looked for, except any that an order of spins or orbitals brings, so the crystal may be unstable against one.", "The values with spin–orbit coupling rest on a further run, with no atom moved. All the others leave it out. In our tests on four compounds of Pb, formation energies lay 0.12 eV per atom below measured enthalpies on average without the coupling, and 0.03 below with it.", "The hull is built from a list of measured and predicted phases of these elements, in the same method. Most of those were relaxed by a learned potential and then loosely by DFT, which in a few left the potential's cell as it was.", "In our tests the cohesive energies of 22 transition metals missed by 0.4 eV per atom on average, and a compound carries its elements' errors in proportion.", "Without spin–orbit coupling, which lowers free atoms of Tl, Pb, Bi and Po, the cohesive energy is too high.", "A label such as F1 counts that element's sites, in the structure's order.", "The formation energy is relative to fcc Pb, bcc Ta and F₂ molecules.", "Our list of phases has no other structure of this formula, so none was compared.", "The gap of a halide in r²SCAN is typically 25 to 35% too narrow, by our tests.", "With spin–orbit coupling a gap in r²SCAN is usually too narrow, so it needn't be nearer the real one than the gap without."], "values": {"formation_energy_eV_per_atom": -3.248, "energy_above_hull_meV_per_atom": 0, "cohesive_energy_eV_per_atom": 5.13, "band_gap_eV": 5.67, "gap_is_direct": false, "least_direct_gap_eV": 5.82, "density_g_per_cm3": 7.12, "volume_Å3_per_atom": 13.5, "magnetic_order": "none", "formation_energy_with_spin_orbit_eV_per_atom": -3.199, "band_gap_with_spin_orbit_eV": 5.27, "least_direct_gap_with_spin_orbit_eV": 5.61, "dimensions_of_bonding": 3, "is_polar": false, "nearest_neighbours_Å": {"Ta–F": 1.91, "Pb–F": 2.48}, "neighbours": {"Pb": "9 F at 2.48 to 2.69 Å [1 more F at 3.04 Å]", "Ta": "7 F at 1.91 to 2.02 Å", "F1, F2, F3 and F5": "1 Ta at 1.91 to 2.00 Å and 1 Pb at 2.48 to 2.69 Å (Ta–F–Pb 144 to 162°)", "F4": "1 Ta at 2.02 Å and 2 Pb at 2.63 Å"}, "shortest_distances_of_other_pairs_Å": {"Pb–Ta": 3.73}, "lowest_mixture_of_other_formulas": [{"formula": "TaF5", "space_group": "C2/m", "share_of_atoms": 0.667, "formation_energy_eV_per_atom": -3.468, "structure_is_from": "the Materials Project"}, {"formula": "PbF2", "space_group": "Fm-3m", "share_of_atoms": 0.333, "formation_energy_eV_per_atom": -2.557, "structure_is_from": "the Materials Project"}], "energy_above_that_mixture_meV_per_atom": -83}, "structure": {"cell": {"a": 4.9, "b": 7.32, "c": 6.79, "beta": 93.92}, "sites": [["Pb", "2e", 0.0147, 0.25, 0.3187], ["Ta", "2e", 0.4639, 0.25, 0.7841], ["F", "2e", 0.1614, 0.25, 0.9488], ["F", "2e", 0.5937, 0.25, 0.5118], ["F", "2e", 0.6381, 0.25, 0.0543], ["F", "4f", 0.1969, 0.0774, 0.6403], ["F", "4f", 0.3264, 0.5303, 0.2097]], "relaxed_in": "r²SCAN", "before_relaxation": {"source": "a calculated one from the Materials Project", "space_group": "P2_1/m", "cell": {"a": 4.888, "b": 7.306, "c": 6.778, "beta": 93.9}, "sites": [["Pb", "2e", 0.0192, 0.25, 0.3159], ["Ta", "2e", 0.4636, 0.25, 0.7839], ["F", "2e", 0.1572, 0.25, 0.9488], ["F", "2e", 0.5932, 0.25, 0.5108], ["F", "2e", 0.6352, 0.25, 0.0564], ["F", "4f", 0.1975, 0.0761, 0.6406], ["F", "4f", 0.3225, 0.5299, 0.209]]}}, "notes_on_the_results": {"notes": ["Through its 9 F, Pb shares edges with 2 Pb and 1 Ta, and corners with 7 Ta. Through its 7 F, Ta shares an edge with 1 Pb, and corners with 7 Pb.", "The relaxed crystal is itself among the listed phases, one from the Materials Project, and the Materials Project or the COD lists a sample in its space group.", "No moments survive from a start with parallel spins.", "The band gap is indirect, from the zone-boundary point k = (0, 0, 0.5) to the zone-boundary point k = (0.5, 0, −0.5). The least direct gap lies at a point near k = (0, 0.29, 0.5). Here k is in the reciprocal axes of the conventional cell."]}, "run_times": {"relaxation_and_ground_state": ["r²SCAN single point, 2 runs (18 atoms): 9 s (24 k-points) and 13 s (45 k-points, spin-polarised) on 4 vCPUs (AMD EPYC).", "r²SCAN relaxation (18 atoms, 45 k-points, 7 steps): 39 s on 4 vCPUs (AMD EPYC 7R43).", "r²SCAN relaxation (18 atoms, 168 k-points, 2 steps): 3 s on one H100 GPU.", "r²SCAN single point with band energies, 3 runs (18 atoms, 40 k-points): from 7 s (bands at 41 k-points) to 15 s (bands at 110 k-points) on 16 vCPUs (AMD EPYC), summing to 30 s.", "r²SCAN+SOC single point with band energies, 2 runs (18 atoms, 24 k-points): 14 s (with a search for the band edges over many further k-points) and 15 s (bands at 17 k-points) on 16 vCPUs (AMD EPYC).", "Together these used 20 vCPU-minutes and 3 s of an H100."]}}